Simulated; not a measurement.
{"formula": "La4Bi3Se", "space_group": "P2/c", "property": "orbital make-up of the electronic states", "method": {"name": "r²SCAN+rVV10, with Löwdin's projections of the states", "program": "our DFT code", "known_error": "In our tests on 61 crystals, our DFT code and VASP agreed within 0.05 eV on a centre and 1 point on a share nine times in ten, but another choice of orbitals often changes a share by 10 to 60% of itself, and typically moves a centre by 0.1 eV, or by 0.3 for an early metal's d and 0.7 for a metal's p."}, "notes": ["Our DFT code projects the states on free atoms' orbitals, made orthogonal by Löwdin's method, and our own script averages over energy, so counts and shares are approximate.", "A shell's centre is the mean energy of the middle 80% of its filled states, over all its element's atoms, and its marks are the means around their 10% and 90% points. Its count includes its share of the bonds, so a formally empty shell has one too.", "Energies are from the Fermi level, and states are counted down to −12 eV, or −17 for La 5d, Bi 6s, Bi 6p and Se 4p. A shell may have gaps between its marks, so its centre is a mean and needn't be a level. Weight in a distant band can pull a mark far out, and the centre too.", "Densities of states are of both spins, and are converged to about 5%, except beside narrow peaks and in dips. Those at the Fermi level are averaged over about 0.1 eV, so beside a steep edge they take in its tail.", "The rest of the states lies in shells that aren't named, such as most elements' outer s, or in no orbital, as between the atoms. Most metals' empty p shells aren't projected on, so their neighbours' counts and shares take in part of that weight.", "The d shell of La is wide enough to take in part of the neighbours' states, so its weight in the filled states and at the Fermi level can be too high.", "The f shell of La is empty in the free atom, so its count is mixed in from other states, and its weight in the filled states and at the Fermi level depends much on the projection.", "These states are calculated without spin–orbit coupling, which would split Bi 6p and Se 4p."], "values": {"filled_shells": {"La 5d": {"electrons_per_atom": 2.0, "centre_eV": null, "lower_mark_eV": null, "upper_mark_eV": -0.9}, "La 4f": {"electrons_per_atom": 0.2, "centre_eV": -1.84, "lower_mark_eV": -4.3, "upper_mark_eV": -0.5}, "Bi 6s": {"electrons_per_atom": 1.6, "centre_eV": -10.76, "lower_mark_eV": -11.0, "upper_mark_eV": -10.6}, "Bi 6p": {"electrons_per_atom": 3.7, "centre_eV": -2.26, "lower_mark_eV": -3.2, "upper_mark_eV": -1.4}, "Se 4p": {"electrons_per_atom": 4.6, "centre_eV": -4.16, "lower_mark_eV": -4.5, "upper_mark_eV": -3.2}}, "states_at_the_fermi_level_per_eV_per_atom": 0.33, "mean_states_per_eV_per_atom_in_ranges_from_the_fermi_level": {"−1.5 to 0 eV": 0.24, "−0.3 to 0 eV": 0.25, "0 to 0.3 eV": 0.43, "0 to 1.5 eV": 1.31}, "shares_at_the_fermi_level_percent": {"La 5d": 73, "La 4f": 12, "Bi 6p": 10, "Se 4p": 1, "the rest": 4}, "states_at_the_fermi_level_per_eV_per_atom_of_its_element": {"La 5d": 0.47, "La 4f": 0.08, "Bi 6s": 0.002, "Bi 6p": 0.084, "Se 4p": 0.036}}, "structure": {"cell": {"a": 7.949, "b": 9.196, "c": 7.961, "beta": 109.43}, "sites": [["La", "4g", 0.2532, 0.1298, 0.005], ["La", "4g", 0.2581, 0.3795, 0.4989], ["Bi", "2e", 0, 0.1261, 0.25], ["Bi", "2e", 0, 0.6238, 0.25], ["Bi", "2f", 0.5, 0.8737, 0.25], ["Se", "2f", 0.5, 0.3771, 0.25]], "relaxed_in": "r²SCAN+rVV10", "starting_structure": "a calculated one from the Alexandria database"}, "ground_state": {"method": "r²SCAN+rVV10", "program": "our DFT code", "energy_above_hull_meV_per_atom": 15, "magnetic_order": "none"}, "notes_on_the_results": {"notes": ["Part of La 5d lies far down, among the s bands, which pull its lower mark down to −7.8 eV, and can pull its centre too, which comes out at −2.61 eV, so neither is given as a value.", "Within 1.5 eV of the Fermi level the density of states, per eV and atom and averaged over about 0.1 eV, is highest (8.42) at the upper end of that range. Within 1.5 eV of the Fermi level it is lowest (0.031) at −0.80 eV."]}, "run_times": {"this_property": ["Our DFT code, r²SCAN+rVV10 single point with density of states (16 atoms, 100 k-points, 567-point k-mesh for the density of states): 81 s on 16 vCPUs (AMD EPYC)."]}}